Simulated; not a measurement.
{"formula": "MnAl6", "space_group": "Cmcm", "property": "surface energy and work function", "of": {"face": "(0 0 1)", "termination": "half a plane of Al, with Al at 0.88 Å beneath it as cut"}, "method": {"name": "r²SCAN on a slab", "program": "dft", "known_error": "In our r²SCAN tests on four faces of Fe and Ni, work functions were 0.25 to 1.0 eV too low, and Fe's mean surface energy matched measurement; other magnets' are untested."}, "notes": ["The slab was started in the crystal's magnetic order, and no other was tried at the face.", "The surface stress is rough: in our test on one face of a metal, it went from 0.8 to 1.9 N/m with the mesh and the thickness.", "The moments are sizes, for each element's outermost atoms, however deep those lie. Each is within a sphere whose radius is about 0.4 of its atom's shortest bond, so a change in that bond at the face changes the value by that alone.", "The cut leaves half of one plane on each side, and a face that ends in a whole plane can have very different values.", "The cut breaks 41.5 Al–Al (2.54 to 2.88 Å) and 8.3 Mn–Al (2.58 Å) bonds per nm², for the two new faces together.", "The slab is bare and stoichiometric. A learned potential (PET-OMat) chose its cut and starting positions, from which r²SCAN relaxed it. A reconstruction may have been missed, and no other thickness was tried.", "The remaining notes are on the crystal's structure and ground state.", "r²SCAN can give a metal moments that are too large, or that the real one lacks, and can choose the wrong order."], "structure": {"cell": {"a": 7.502, "b": 6.427, "c": 8.815}, "sites": [["Mn", "4c", 0, 0.0382, 0.25], ["Al", "8e", 0.1748, 0, 0], ["Al", "8f", 0, 0.3581, 0.1001], ["Al", "8g", 0.1835, 0.7111, 0.25]], "relaxed_in": "r²SCAN", "starting_structure": "a calculated one from the Materials Project", "slab": {"atoms": 56, "thickness_A": 17.6, "surface_cell": {"a": 4.94, "b": 9.88, "gamma": 81.2}}}, "values": {"surface_energy_J_per_m2": 1.53, "work_function_eV": 4.15, "tensile_surface_stress_averaged_over_directions_N_per_m": 0.8, "outer_atoms_move_out_from_slab_middle_A": {"Al": -0.19}, "moment_within_spheres_of_topmost_atoms_μB": {"Mn": {"least": 1.88, "greatest": 2.35}}, "their_moment_within_spheres_in_the_crystal_μB": {"Mn": 1.63}}, "ground_state": {"method": "r²SCAN", "program": "dft", "energy_above_hull_meV_per_atom": 16, "magnetic_order": "antiferromagnetic"}, "notes_on_the_results": {"notes": ["Another cut of this face gives 1.43 J/m², as the mean of its two sides.", "Another cut of this face gives 1.36 J/m², as the mean of its two sides."]}, "run_times": {"this_property": ["The learned potential PET-OMat, first guess at the structure, which DFT may not use (14 atoms): 8 s on 4 vCPUs (Intel Xeon).", "The learned potential PET-OMat, screening and relaxations of candidate slabs, 3 runs (at most 96 atoms): from 59 s (1 face) to 2.4 min (12 faces) on 16 vCPUs, summing to 4.5 min.", "r²SCAN relaxation in a fixed cell, 6 runs (spin-polarised, cell with vacuum): from 3.3 min (28 atoms, 64 k-points, 4 steps) to 15 min (56 atoms, 32 k-points, 7 steps) on 16 vCPUs (AMD EPYC), summing to 63 min.", "r²SCAN single point, 10 runs (spin-polarised): from 36 s (14 atoms, 968 k-points) to 20 min (56 atoms, 66 k-points, cell with vacuum) on 16 vCPUs, summing to 55 min.", "Together these used 33 vCPU-hours.", "These runs were for 6 cuts of its faces together."]}}